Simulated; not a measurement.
{"material": "amorphous Sc₀.₈Al₀.₂O₁.₅ on Ge", "family": "amorphous insulators on silicon, germanium and other cubic channels", "design": {"channel": "Ge", "host": "Sc", "guest": "Al", "share": 0.2, "nitrogen": 0}, "what": "one cell of amorphous Sc₀.₈Al₀.₂O₁.₅", "formula": "Al9Sc35O66", "method": "Quenched from the melt with the learned potential PET-MAD, which also gave the vibrations, and relaxed with its cell in r²SCAN (our DFT code). The gap with vibrations is from one snapshot, so its difference from the gap at rest is noisy. A gap is at Γ. It passes over one filled level for every 20 anions, and up to as many empty ones that are spread over fewer than ten atoms. Our DFT code is version 0.2.0, and VASP is version 6.6.1, in our patched build r10. PET-MAD gives forces in two ways, as the gradient of its energy and by a quicker direct prediction, which needn't agree with it. This cell was quenched with the gradient, and the glasses in the method's own check against measurements with the direct forces. The optical permittivity is from r²SCAN in VASP.", "check_against_measurements": {"summary": "This method failed its check, against internal photoemission from one group on 12 channels and photoemission from seven groups on silicon. Between channels, a change in the insulator's conduction edge over the channel's valence edge was 0.68 eV off (root mean square), where 0.5 was allowed and predicting no change gives 0.70. A change of insulator was 0.69 eV off for electrons, against 0.64, and 0.87 for holes, against 0.92. Without silica, both were about twice as far off as predicting no change. Against internal photoemission, the conduction edges of insulators other than silica lay 0.5 eV too low on silicon, on average, and 0.5 eV too high on germanium. Barriers for holes were 0.7 eV too high on average, and Al₂O₃'s and HfO₂'s on silicon 0.9 to 2.3 eV too high. Nine of the alloy channels weren't compared, SiGe among them. The channel's gap, which the barrier for electrons subtracts, is unchecked, as are the density, the permittivity and the bonds.", "properties": {}}, "caveats": ["By our own rule, a cell is partly crystallised if its cations' strongest Bragg peak is over half a perfect crystal's. Glassy ones have 0.15 to 0.4 of it, and some lie between.", "The hybrid's gaps of these glasses can miss those of real films by about 2 eV either way. Silica's is 9.9 eV against a measured 8.9 (Afanas'ev and Stesmans, 2000)."], "quench_ps": 13.8, "partly_crystallised": false, "density_g_cm3": 3.652, "optical_permittivity_zz": 4.016, "gap_ev": {"r2scan": 4.402, "hse06": 5.573, "dielectric_dependent_pbe0": 6.319, "dielectric_dependent_pbe0_with_vibrations": 5.798}, "cations": {"Al": {"anions_around": 4.889, "median_bond_angstrom": 1.854}, "Sc": {"anions_around": 5.914, "median_bond_angstrom": 2.111}}, "largest_force_left_ev_angstrom": 0.034, "structure_from_learned_potential": {"lattice_angstrom": [[10.944, 0.0, 0.0], [0.0, 10.944, 0.0], [0.0, 0.0, 10.944]], "sites_fractional": [["Al", 0.4226, 0.9072, 0.4836], ["O", 0.3667, 0.4347, 0.7978], ["O", 0.6723, 0.1314, 0.3511], ["Al", 0.6978, 0.8997, 0.0811], ["O", 0.6983, 0.5057, 0.9175], ["O", 0.6933, 0.5904, 0.4506], ["O", 0.0296, 0.3493, 0.9062], ["Sc", 0.4486, 0.203, 0.4527], ["O", 0.3258, 0.7928, 0.8425], ["O", 0.6159, 0.9027, 0.2237], ["O", 0.0242, 0.787, 0.8783], ["O", 0.0883, 0.3559, 0.6564], ["O", 0.9974, 0.1584, 0.5533], ["O", 0.8142, 0.3268, 0.3622], ["Sc", 0.3552, 0.6097, 0.8755], ["Al", 0.2897, 0.7914, 0.6669], ["Sc", 0.8927, 0.7386, 0.9942], ["O", 0.4846, 0.2264, 0.6517], ["Al", 0.3779, 0.0911, 0.6908], ["Sc", 0.9367, 0.2581, 0.7079], ["O", 0.1679, 0.0014, 0.0262], ["Al", 0.339, 0.6147, 0.159], ["Sc", 0.2735, 0.1, 0.162], ["O", 0.1427, 0.0267, 0.2662], ["Sc", 0.6669, 0.9541, 0.3972], ["O", 0.8796, 0.4862, 0.5699], ["O", 0.7835, 0.7953, 0.3707], ["O", 0.5276, 0.3064, 0.1995], ["O", 0.9131, 0.7728, 0.5921], ["Sc", 0.5443, 0.6426, 0.5571], ["Sc", 0.6291, 0.7024, 0.3013], ["O", 0.7592, 0.2418, 0.5999], ["O", 0.3607, 0.6383, 0.647], ["O", 0.8172, 0.697, 0.8144], ["Sc", 0.1707, 0.825, 0.9688], ["Sc", 0.9319, 0.9014, 0.4421], ["O", 0.2334, 0.4355, 0.4509], ["Sc", 0.0413, 0.4332, 0.4963], ["O", 0.9965, 0.1038, 0.7974], ["O", 0.8992, 0.0319, 0.3147], ["O", 0.5073, 0.047, 0.7903], ["Sc", 0.6508, 0.0994, 0.6577], ["Al", 0.6738, 0.6156, 0.7929], ["O", 0.4197, 0.0171, 0.0972], ["O", 0.8146, 0.3398, 0.1163], ["Al", 0.5047, 0.4484, 0.3065], ["Sc", 0.9448, 0.3838, 0.236], ["Sc", 0.5053, 0.8507, 0.8135], ["Sc", 0.7858, 0.8498, 0.6998], ["O", 0.8016, 0.2604, 0.8445], ["Sc", 0.1114, 0.4893, 0.986], ["O", 0.1238, 0.4489, 0.176], ["O", 0.2979, 0.2229, 0.3153], ["Sc", 0.2242, 0.4702, 0.6812], ["Sc", 0.8706, 0.6465, 0.4561], ["Sc", 0.8403, 0.095, 0.9278], ["O", 0.976, 0.1405, 0.0472], ["Sc", 0.2829, 0.6138, 0.4522], ["O", 0.7245, 0.732, 0.0967], ["O", 0.3935, 0.9164, 0.651], ["O", 0.7785, 0.988, 0.5452], ["O", 0.5471, 0.8066, 0.4475], ["O", 0.1033, 0.9652, 0.4865], ["O", 0.5834, 0.8995, 0.9675], ["O", 0.4248, 0.5279, 0.0306], ["O", 0.5168, 0.2697, 0.934], ["O", 0.2919, 0.121, 0.545], ["O", 0.371, 0.941, 0.3237], ["O", 0.1408, 0.8441, 0.6916], ["O", 0.161, 0.5728, 0.8179], ["O", 0.9604, 0.5378, 0.3345], ["O", 0.748, 0.0044, 0.786], ["Sc", 0.1142, 0.0299, 0.669], ["O", 0.4546, 0.7338, 0.1656], ["Sc", 0.9951, 0.9912, 0.1478], ["Sc", 0.6012, 0.6037, 0.0449], ["Sc", 0.4133, 0.347, 0.0638], ["O", 0.2428, 0.1036, 0.7824], ["O", 0.85, 0.9248, 0.031], ["Sc", 0.1471, 0.1394, 0.4223], ["Sc", 0.7186, 0.4105, 0.5135], ["O", 0.5448, 0.3595, 0.4383], ["O", 0.4578, 0.5854, 0.4037], ["O", 0.6093, 0.5378, 0.2173], ["O", 0.2588, 0.2457, 0.0477], ["O", 0.2362, 0.6775, 0.2799], ["O", 0.2919, 0.7989, 0.4936], ["O", 0.6204, 0.5048, 0.6778], ["Sc", 0.033, 0.6952, 0.7171], ["Sc", 0.1247, 0.1664, 0.9303], ["O", 0.6914, 0.0976, 0.0638], ["O", 0.5275, 0.0385, 0.5072], ["Sc", 0.8454, 0.3994, 0.9537], ["O", 0.5365, 0.6681, 0.8733], ["Sc", 0.5346, 0.0857, 0.9686], ["O", 0.2294, 0.6487, 0.0379], ["Sc", 0.8407, 0.163, 0.441], ["Sc", 0.0626, 0.6467, 0.2161], ["Sc", 0.526, 0.3598, 0.7743], ["Al", 0.4577, 0.8935, 0.1941], ["O", 0.3523, 0.4592, 0.233], ["O", 0.6266, 0.7622, 0.6864], ["O", 0.0413, 0.8019, 0.1165], ["O", 0.0694, 0.299, 0.3496], ["Al", 0.2209, 0.3727, 0.296], ["O", 0.0274, 0.7672, 0.3602], ["O", 0.9548, 0.563, 0.043], ["Sc", 0.6904, 0.2304, 0.2018], ["Sc", 0.1884, 0.8623, 0.3543], ["O", 0.1188, 0.5959, 0.5733]]}, "structure_after_r2scan": {"lattice_angstrom": [[11.097, -0.086, 0.012], [-0.086, 10.846, -0.166], [0.012, -0.166, 10.853]], "sites_fractional": [["Al", 0.4227, 0.9076, 0.4812], ["O", 0.3658, 0.4342, 0.7863], ["O", 0.686, 0.128, 0.3506], ["Al", 0.6978, 0.902, 0.083], ["O", 0.6835, 0.4985, 0.9107], ["O", 0.6928, 0.5923, 0.4452], ["O", 0.0227, 0.3467, 0.8983], ["Sc", 0.4446, 0.2052, 0.4611], ["O", 0.3259, 0.7934, 0.8425], ["O", 0.6136, 0.9029, 0.2245], ["O", 0.0175, 0.7791, 0.8753], ["O", 0.0825, 0.3613, 0.6498], ["O", 0.9993, 0.1525, 0.5587], ["O", 0.8186, 0.3286, 0.361], ["Sc", 0.3506, 0.6082, 0.8709], ["Al", 0.2915, 0.7927, 0.6665], ["Sc", 0.8892, 0.7376, 0.9961], ["O", 0.4903, 0.2278, 0.6562], ["Al", 0.3831, 0.0929, 0.6964], ["Sc", 0.9447, 0.2549, 0.7173], ["O", 0.167, 0.9975, 0.0266], ["Al", 0.3347, 0.612, 0.1551], ["Sc", 0.2774, 0.0948, 0.1661], ["O", 0.1474, 0.0222, 0.2685], ["Sc", 0.666, 0.9546, 0.4018], ["O", 0.8806, 0.5026, 0.5663], ["O", 0.7827, 0.8008, 0.3705], ["O", 0.5232, 0.2997, 0.2], ["O", 0.9134, 0.7775, 0.5947], ["Sc", 0.5451, 0.6428, 0.5549], ["Sc", 0.6305, 0.7028, 0.2982], ["O", 0.7653, 0.2494, 0.6017], ["O", 0.3616, 0.6401, 0.6431], ["O", 0.8048, 0.699, 0.8217], ["Sc", 0.1663, 0.8201, 0.9623], ["Sc", 0.9336, 0.9067, 0.448], ["O", 0.2326, 0.4341, 0.4512], ["Sc", 0.0371, 0.44, 0.4918], ["O", 0.0019, 0.0992, 0.8034], ["O", 0.9138, 0.0352, 0.3206], ["O", 0.5126, 0.0476, 0.792], ["Sc", 0.6602, 0.1054, 0.6653], ["Al", 0.6671, 0.6168, 0.792], ["O", 0.4218, 0.0147, 0.096], ["O", 0.813, 0.3381, 0.1126], ["Al", 0.5023, 0.4458, 0.3056], ["Sc", 0.9491, 0.3754, 0.2292], ["Sc", 0.5043, 0.8509, 0.8126], ["Sc", 0.7865, 0.8499, 0.7076], ["O", 0.8012, 0.256, 0.8466], ["Sc", 0.1063, 0.4888, 0.9779], ["O", 0.123, 0.4457, 0.1711], ["O", 0.2968, 0.2224, 0.3195], ["Sc", 0.2264, 0.4672, 0.6693], ["Sc", 0.8689, 0.6514, 0.4488], ["Sc", 0.8431, 0.0989, 0.9384], ["O", 0.9814, 0.1436, 0.0583], ["Sc", 0.2862, 0.6136, 0.4474], ["O", 0.7199, 0.7311, 0.0978], ["O", 0.3943, 0.9196, 0.6506], ["O", 0.7772, 0.9926, 0.5496], ["O", 0.5454, 0.8062, 0.4464], ["O", 0.108, 0.9637, 0.4904], ["O", 0.5874, 0.899, 0.9667], ["O", 0.4169, 0.5246, 0.0252], ["O", 0.5137, 0.2694, 0.9339], ["O", 0.2923, 0.1254, 0.5516], ["O", 0.3702, 0.9393, 0.3219], ["O", 0.1456, 0.8441, 0.6977], ["O", 0.1619, 0.5711, 0.8119], ["O", 0.9608, 0.5361, 0.3289], ["O", 0.751, 0.0088, 0.7925], ["Sc", 0.1215, 0.0298, 0.6728], ["O", 0.4524, 0.7303, 0.1609], ["Sc", 0.9987, 0.9893, 0.1521], ["Sc", 0.5913, 0.6053, 0.0425], ["Sc", 0.4108, 0.3442, 0.0657], ["O", 0.2488, 0.1052, 0.7888], ["O", 0.8501, 0.9251, 0.0359], ["Sc", 0.1465, 0.1396, 0.4259], ["Sc", 0.7204, 0.4146, 0.5149], ["O", 0.5481, 0.3593, 0.4363], ["O", 0.458, 0.5833, 0.4018], ["O", 0.603, 0.5344, 0.2115], ["O", 0.2578, 0.242, 0.0554], ["O", 0.2339, 0.676, 0.2775], ["O", 0.2919, 0.7992, 0.4928], ["O", 0.6203, 0.5063, 0.6714], ["Sc", 0.0357, 0.6936, 0.7084], ["Sc", 0.128, 0.1604, 0.9379], ["O", 0.6943, 0.0981, 0.0695], ["O", 0.526, 0.0423, 0.5031], ["Sc", 0.8371, 0.405, 0.9527], ["O", 0.5305, 0.6662, 0.87], ["Sc", 0.5403, 0.087, 0.9723], ["O", 0.2255, 0.6469, 0.0355], ["Sc", 0.8453, 0.1665, 0.4432], ["Sc", 0.0618, 0.6444, 0.2128], ["Sc", 0.5275, 0.3671, 0.7806], ["Al", 0.4583, 0.892, 0.1921], ["O", 0.3498, 0.4576, 0.232], ["O", 0.6261, 0.7647, 0.6868], ["O", 0.0398, 0.7991, 0.1137], ["O", 0.0693, 0.2964, 0.3482], ["Al", 0.2192, 0.369, 0.293], ["O", 0.0234, 0.769, 0.3583], ["O", 0.951, 0.5599, 0.0383], ["Sc", 0.6901, 0.2371, 0.2102], ["Sc", 0.1874, 0.8601, 0.356], ["O", 0.1232, 0.5996, 0.567]]}, "run_times": ["r²SCAN and HSE06 on the channel's crystal in our DFT code (8 atoms): 44 s on 16 vCPUs (Intel Xeon).", "melt and quench of the insulator on the channel with PET-MAD, 10 runs (239 atoms): 478 to 1,425 s each on 16 vCPUs (AMD EPYC, Intel Xeon).", "r²SCAN relaxation of the stack in our DFT code, 10 runs (239 atoms): 214 to 675 s each on 16 vCPUs (AMD EPYC, Intel Xeon).", "melt, quench and vibrations of the glass with PET-MAD, on its energy's gradient, 6 runs (110 atoms): 2,398 to 2,670 s each on 4 vCPUs (Intel Xeon).", "r²SCAN relaxation of the glass in our DFT code, 6 runs (110 atoms): 68 to 309 s each on 16 vCPUs (AMD EPYC, Intel Xeon).", "levels of the glass in our DFT code, once with HSE06 and twice with dielectric-dependent PBE0, 6 runs (110 atoms): 219 to 771 s each on 16 vCPUs (AMD EPYC, Intel Xeon)."]}